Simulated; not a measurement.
{"formula": "V3C2", "space_group": "P2_1/m", "property": "relaxed structure and formation energy", "method": {"name": "r²SCAN", "program": "dft", "known_error": "On alloys and other crystals with few anions or none in our tests, it missed measured formation enthalpies by 0.05 eV per atom and volumes by 1.5% on average. Its competing phases and elements may have used any of our builds. Put on one zero, their energies agreed within 0.13 meV per atom in nine of ten, but about one magnetic run in fifty ended in another state."}, "notes": ["A learned potential took the relaxation's first steps, and DFT finished it. No distortion of lower symmetry was looked for, except any that an order of spins or orbitals brings, so the crystal may be unstable against one.", "The hull is built from a list of measured and predicted phases of these elements, in the same method. Most of those were relaxed by a learned potential and then loosely by DFT, which in a few left the potential's cell as it was.", "In our tests the cohesive energies of 22 transition metals missed by 0.4 eV per atom on average, and a compound carries its elements' errors in proportion.", "The states at the Fermi level are averaged over about 0.1 eV.", "A label such as V1 counts that element's sites, in the structure's order.", "The formation energy is relative to bcc V and graphite."], "values": {"formation_energy_eV_per_atom": -0.532, "energy_above_hull_meV_per_atom": 89, "cohesive_energy_eV_per_atom": 6.38, "band_gap_eV": 0.0, "states_at_fermi_level_per_eV_per_atom": 0.66, "unenhanced_sommerfeld_coefficient_mJ_per_K2_per_mol_of_atoms": 1.54, "density_g_per_cm3": 5.75, "volume_Å3_per_atom": 10.22, "magnetic_order": "none", "dimensions_of_bonding": 3, "is_polar": false, "nearest_neighbours_Å": {"V–C": 1.97}, "neighbours": {"V1": "4 C (2 at 1.98, 1 at 2.06 and 1 at 2.09 Å) and 12 V at 2.81 to 2.98 Å", "V2": "3 C (2 at 1.97 and 1 at 1.99 Å) and 12 V at 2.80 to 2.99 Å", "V3": "5 C (1 at 2.00 and 4 at 2.08 Å) and 12 V at 2.80 to 2.98 Å", "C1": "6 V at 1.97 to 2.09 Å", "C2": "6 V at 1.98 to 2.08 Å"}, "lowest_mixture_of_other_formulas": [{"formula": "V6C5", "space_group": "P3_112", "share_of_atoms": 0.55, "formation_energy_eV_per_atom": -0.662, "structure_is_from": "the Materials Project"}, {"formula": "V2C", "space_group": "Pnma", "share_of_atoms": 0.45, "formation_energy_eV_per_atom": -0.572, "structure_is_by_analogy": true}], "energy_above_that_mixture_meV_per_atom": 89}, "structure": {"cell": {"a": 4.991, "b": 2.92, "c": 7.155, "beta": 101.49}, "sites": [["V", "2e", 0.0267, 0.25, 0.3323], ["V", "2e", 0.2614, 0.25, 0.001], ["V", "2e", 0.4504, 0.25, 0.657], ["C", "2e", 0.639, 0.25, 0.1569], ["C", "2e", 0.7628, 0.25, 0.5196]], "relaxed_in": "r²SCAN", "before_relaxation": {"source": "a calculated one from the Alexandria database", "space_group": "P2_1/m", "cell": {"a": 5.008, "b": 2.94, "c": 7.203, "beta": 101.45}, "sites": [["V", "2e", 0.026, 0.25, 0.3328], ["V", "2e", 0.2612, 0.25, 0], ["V", "2e", 0.4494, 0.25, 0.6564], ["C", "2e", 0.6387, 0.25, 0.1581], ["C", "2e", 0.7629, 0.25, 0.5194]]}}, "notes_on_the_results": {"notes": ["Through its 4 C, V1 shares edges with 5 V, and corners with 10 V (V–C–V 92 to 177°). Through its 3 C, V2 shares edges with 3 V, and corners with 9 V (V–C–V 92 to 177°). Through its 5 C, V3 shares edges with 8 V, and corners with 9 V (V–C–V 93 to 175°).", "Another structure of this formula, one built by analogy with a form of Cr₃C₂, in space group Cmcm, lies 62 meV per atom below the crystal. That structure has a formation energy of −0.594 eV per atom and 9.7 Å³ per atom, and is listed with 10 atoms in its primitive cell. On its own mesh of k-points, that structure's gap is zero in r²SCAN.", "The V₂C in the mixture lies 9 meV per atom below a measured form, which is in space group Pbcn (COD 1533881).", "No lower state came from starting with parallel or opposed spins."]}, "run_times": {"relaxation_and_ground_state": ["The learned potential PET-OMat, first guess at the structure, which DFT may not use (10 atoms): 12 s on 4 vCPUs (AMD EPYC).", "r²SCAN single point, 4 runs (10 atoms): from 8 s (336 k-points, light settings) to 10 s (96 k-points, spin-polarised) on 4 vCPUs (AMD EPYC), summing to 36 s.", "r²SCAN single point, 15 runs: from 7 s (10 atoms, 320 k-points, spin-polarised, light settings) to 20 s (20 atoms, 168 k-points, spin-polarised, light settings) on 16 vCPUs (AMD EPYC), summing to 2.8 min.", "r²SCAN relaxation (10 atoms, 360 k-points, 6 steps): 13 s on 16 vCPUs (AMD EPYC).", "r²SCAN single point with band energies (10 atoms, 432 k-points, bands at 564 k-points): 16 s on 16 vCPUs (AMD EPYC).", "Together these used 55 vCPU-minutes."]}}